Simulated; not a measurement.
{"material": "amorphous C₄₂N₂₈Si₂₅H₅ at 2.903 g/cm³", "family": "covalent amorphous films", "design": {"base": "C", "second": "H", "second_percent": 5, "third": "Si", "third_percent": 25, "fourth": "N", "fourth_percent": 28, "packing": 95}, "nominal_atomic_percent": {"C": 42.0, "H": 5.0, "N": 28.0, "Si": 25.0}, "method": "One cell of this glass, which learned potentials quenched from the melt and DFT then relaxed. One cell's values scatter about the glass's. Springs hindered gas molecules from forming while it was hot, and where there is Si they also hinder any O from bonding to C or H. The density is an input. So fast a quench leaves far more dangling bonds than a real film has, and the composition may really crystallise or unmix. VASP then calculated the cells in r²SCAN+rVV10 at one k-point, without spin. A cell counts as relaxed if no force is over 0.15 eV/Å. A learned potential proposes how the ions follow a strain or a field, and directions in which it slides are pinned. That can leave one cell's modulus a fifth too high. The moduli are Voigt's averages, an upper bound. Neighbours are counted within 0.4 Å of the sum of their covalent radii but not across four-membered rings, and their means are over the atoms other than hydrogen. The mean bond length averages each kind of bond's median, and leaves out bonds to hydrogen. The formation energy is from the elements' crystals and molecules, whose runs had their own cutoff and k-meshes, with no correction. The electrons' responses are plain r²SCAN's. The spectrum is of independent electrons on a finer mesh, with the empty bands raised by HSE06's shift. The index is at 633 nm, from ε∞ in a finite field, with that spectrum's dispersion. A defect's absorption can pull a cell's index below √ε∞.", "check_against_measurements": {"summary": "Against measurements on deposited films, at their measured densities, this method's mean error, and its root-mean-square error in a change, were: Young's modulus 15% high and 31% (9 cases, and 4 with no value); index 31% high and 76% (10 cases, and 7 with no value); dielectric constant κ 4% low and 23% (13 cases, and 1 with no value). Over amorphous materials of all sorts, they were 1% high and 2% for 50 bond lengths, and 1% high and 13% for 53 coordination numbers. The index did no better than predicting no change. No formation energy or thermal conductivity was compared.", "properties": {"Young's modulus": {"bar": "missed, with an error in a change of 31%, against a bar of 22% and 143% for predicting no change", "least_change_taken_as_resolved": "37%"}, "dielectric constant κ": {"bar": "missed, with an error in a change of 23%, against a bar of 15% and 40% for predicting no change", "least_change_taken_as_resolved": "27%"}, "mean bond length": {"bar": "missed, with an error in a change of 2.7% among films, against a bar of 2% and 22% for predicting no change", "least_change_taken_as_resolved": "4%"}, "mean coordination number": {"bar": "missed, with an error in a change of 13% (15% among films), against a bar of 10% and 69% for predicting no change", "least_change_taken_as_resolved": "17%"}}, "failed": {"refractive index": "an error in a change of 76%, against a bar of 3.5% and 18% for predicting no change"}}, "caution": "Some of these results are doubtful; see the notes after them.", "atoms_in_the_cell": {"C": 44, "H": 5, "N": 29, "Si": 26}, "density_g_per_cm3": 2.903, "youngs_modulus_gpa": 293.679, "mean_coordination": 3.364, "mean_bond_length_angstrom": 1.645, "formation_energy_ev_per_atom": -0.253, "pressure_gpa": 4.985, "bulk_modulus_gpa": 197.941, "shear_modulus_gpa": 117.216, "hse06_gap_between_levels_at_gamma_ev": 0.238, "failures": ["It gave no response to a field. Its gap in r²SCAN is under 0.25 eV, which is too narrow for a finite field."], "structure_from_the_learned_potential": {"cubic_cell_side_angstrom": 9.848, "positions_angstrom": {"C": [[1.901, 4.775, 6.133], [9.481, 6.564, 8.983], [2.228, 2.465, 9.364], [0.923, 9.299, 5.857], [2.981, 4.694, 8.522], [0.018, 5.37, 8.437], [1.186, 5.843, 5.506], [3.335, 8.891, 5.625], [2.765, 9.313, 0.131], [2.191, 9.815, 5.888], [3.965, 8.706, 7.926], [0.086, 1.508, 6.555], [0.471, 3.981, 8.844], [2.752, 5.615, 9.71], [3.813, 1.058, 8.483], [1.827, 0.364, 0.608], [0.085, 0.055, 6.82], [4.517, 3.186, 9.678], [3.146, 7.014, 9.417], [9.423, 2.879, 8.989], [0.302, 3.718, 4.671], [2.487, 1.225, 6.39], [2.796, 5.308, 7.148], [1.346, 1.447, 9.648], [3.912, 1.125, 7.0], [3.291, 6.601, 6.961], [0.018, 1.568, 9.236], [8.16, 7.63, 0.924], [2.726, 7.948, 0.47], [4.554, 4.279, 8.721], [2.894, 7.479, 5.894], [9.505, 9.199, 7.942], [3.657, 2.109, 9.473], [9.166, 6.8, 0.563], [1.338, 2.147, 6.337], [9.073, 0.272, 9.047], [3.595, 9.638, 8.886], [1.296, 3.532, 5.793], [3.65, 7.386, 8.119], [1.865, 3.677, 8.822], [4.585, 2.22, 0.909], [9.226, 7.684, 7.9], [4.34, 9.429, 6.678], [1.635, 7.12, 5.446]], "H": [[9.027, 9.567, 0.142], [0.071, 5.431, 7.357], [9.399, 2.951, 4.723], [9.744, 7.325, 7.021], [1.674, 5.724, 9.795]], "N": [[7.987, 5.712, 5.666], [3.066, 0.819, 3.108], [5.146, 3.833, 7.438], [7.1, 0.727, 6.678], [1.721, 6.022, 2.329], [9.244, 6.589, 3.448], [3.879, 7.982, 2.844], [6.637, 8.679, 8.423], [7.608, 3.406, 7.016], [5.605, 6.832, 0.576], [6.598, 5.987, 7.896], [7.688, 2.005, 4.486], [7.558, 2.024, 1.868], [2.385, 3.406, 2.297], [4.405, 5.325, 2.491], [7.035, 4.639, 2.953], [6.79, 7.91, 5.848], [8.458, 9.358, 3.377], [6.401, 7.359, 3.252], [0.305, 1.58, 2.863], [5.538, 0.221, 4.328], [5.6, 5.299, 5.126], [7.126, 4.274, 0.126], [1.176, 8.693, 2.783], [0.623, 8.11, 5.262], [6.693, 1.688, 9.139], [6.357, 9.455, 1.32], [4.91, 2.885, 3.592], [9.504, 4.18, 1.903]], "Si": [[6.604, 4.819, 6.564], [9.405, 5.444, 4.804], [6.764, 6.56, 4.744], [5.96, 5.451, 9.401], [7.755, 3.833, 1.739], [1.504, 0.449, 2.383], [6.302, 1.315, 0.936], [7.373, 7.422, 7.399], [7.623, 3.142, 8.759], [7.377, 8.471, 2.417], [5.081, 6.879, 2.26], [2.319, 7.609, 2.19], [8.169, 2.027, 6.142], [5.514, 4.505, 3.565], [8.476, 1.253, 3.135], [6.589, 8.178, 0.158], [0.749, 3.256, 2.884], [3.695, 2.314, 2.545], [0.02, 5.86, 2.012], [5.942, 1.903, 4.49], [2.922, 4.958, 1.726], [6.049, 9.411, 5.872], [3.996, 9.388, 3.846], [5.186, 2.413, 6.574], [9.712, 8.202, 3.712], [7.35, 0.369, 8.331]]}}, "structure_relaxed_by_dft": {"cubic_cell_side_angstrom": 9.848, "positions_angstrom": {"C": [[1.936, 4.763, 6.112], [9.494, 6.57, 8.984], [2.229, 2.446, 9.342], [0.926, 9.294, 5.879], [3.0, 4.68, 8.516], [0.059, 5.384, 8.427], [1.22, 5.824, 5.487], [3.349, 8.899, 5.592], [2.732, 9.298, 0.113], [2.199, 9.826, 5.862], [3.943, 8.69, 7.901], [0.091, 1.501, 6.563], [0.495, 3.99, 8.824], [2.746, 5.597, 9.705], [3.814, 1.029, 8.459], [1.779, 0.33, 0.586], [0.091, 0.046, 6.842], [4.489, 3.162, 9.66], [3.111, 7.005, 9.418], [9.435, 2.904, 8.996], [0.325, 3.709, 4.654], [2.506, 1.236, 6.379], [2.823, 5.29, 7.135], [1.331, 1.453, 9.671], [3.955, 1.111, 6.98], [3.303, 6.586, 6.949], [0.001, 1.593, 9.271], [8.151, 7.638, 0.92], [2.699, 7.937, 0.475], [4.565, 4.276, 8.719], [2.911, 7.474, 5.856], [9.51, 9.209, 7.972], [3.659, 2.06, 9.45], [9.173, 6.817, 0.558], [1.332, 2.147, 6.359], [9.047, 0.299, 9.071], [3.541, 9.614, 8.854], [1.312, 3.512, 5.779], [3.627, 7.375, 8.107], [1.89, 3.661, 8.791], [4.549, 2.2, 0.898], [9.217, 7.689, 7.929], [4.34, 9.419, 6.66], [1.648, 7.119, 5.442]], "H": [[8.991, 9.59, 0.164], [0.171, 5.485, 7.353], [9.398, 2.965, 4.7], [9.723, 7.349, 7.033], [1.662, 5.666, 9.79]], "N": [[7.992, 5.696, 5.662], [3.056, 0.814, 3.085], [5.171, 3.825, 7.451], [7.04, 0.783, 6.695], [1.72, 6.018, 2.343], [9.243, 6.586, 3.453], [3.887, 7.996, 2.818], [6.609, 8.7, 8.42], [7.601, 3.396, 7.009], [5.623, 6.833, 0.581], [6.608, 6.001, 7.891], [7.696, 2.009, 4.481], [7.555, 2.037, 1.867], [2.378, 3.412, 2.299], [4.398, 5.331, 2.49], [7.01, 4.631, 2.966], [6.843, 7.935, 5.846], [8.458, 9.36, 3.389], [6.389, 7.361, 3.27], [0.299, 1.58, 2.854], [5.537, 0.234, 4.322], [5.599, 5.315, 5.133], [7.122, 4.286, 0.132], [1.184, 8.683, 2.839], [0.609, 8.084, 5.32], [6.664, 1.721, 9.139], [6.371, 9.473, 1.318], [4.884, 2.891, 3.605], [9.494, 4.188, 1.905]], "Si": [[6.589, 4.823, 6.572], [9.408, 5.43, 4.797], [6.778, 6.573, 4.751], [5.957, 5.463, 9.392], [7.749, 3.844, 1.748], [1.485, 0.434, 2.386], [6.3, 1.331, 0.943], [7.381, 7.446, 7.418], [7.63, 3.165, 8.765], [7.377, 8.462, 2.43], [5.086, 6.879, 2.256], [2.318, 7.604, 2.209], [8.197, 2.03, 6.131], [5.484, 4.515, 3.584], [8.473, 1.252, 3.133], [6.583, 8.189, 0.156], [0.745, 3.261, 2.871], [3.678, 2.316, 2.554], [0.018, 5.875, 2.0], [5.942, 1.92, 4.493], [2.916, 4.961, 1.721], [6.046, 9.411, 5.868], [3.997, 9.392, 3.831], [5.317, 2.357, 6.649], [9.706, 8.198, 3.752], [7.323, 0.386, 8.347]]}}, "notes_on_the_results": {"known_limit": "A later test found that the cells of amorphous C₄₂N₂₈Si₂₅H₅ at 2.903 g/cm³ (a packing of 95) have partly unmixed. On average, C is 62% of the atoms in a cell's richer half and 18% in the other, where a random mix would give about 50% and 34%. The means over the cells may therefore depend on their size, and needn't be a uniform film's. "}, "run_times": ["melt and quenches on learned NEPs in LAMMPS, and an anneal on PET-MAD-S 1.6, 6 runs (103 to 106 atoms): 5,315 to 5,625 s each on 4 vCPUs (AMD EPYC).", "r²SCAN+rVV10 relaxation in VASP, 4 runs (103 to 106 atoms): 358 to 1,631 s each on 16 vCPUs (AMD EPYC).", "a step, with no result, 3 runs: 43 to 4,077 s each on 16 vCPUs (AMD EPYC, Intel Xeon).", "r²SCAN+rVV10 elastic constants in VASP, 4 runs (103 to 106 atoms): 560 to 742 s each on 16 vCPUs (AMD EPYC).", "HSE06 levels in VASP, 3 runs (103 to 106 atoms): 135 to 514 s each on 16 vCPUs (AMD EPYC).", "r²SCAN optical spectrum in VASP, 3 runs (103 to 106 atoms): 233 to 347 s each on 16 vCPUs (AMD EPYC)."]}